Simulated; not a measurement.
{"material": "amorphous Zn₅₁In₄₀Sn₉ oxide", "family": "amorphous oxide semiconductors", "design": {"base": "Zn", "second": "In", "second_percent": 40, "third": "Sn", "third_percent": 9, "fourth": null, "fourth_percent": 0}, "nominal_atomic_percent": {"In": 17.47, "O": 56.33, "Sn": 3.93, "Zn": 22.27}, "method": "One cell of this glass, which learned potentials quenched from the melt and DFT then relaxed. One cell's values scatter about the glass's. Springs kept the hot anions from pairing. So fast a quench leaves more disorder than a real glass has, and the composition may really crystallise or unmix. VASP then calculated the cells in r²SCAN+rVV10 at one k-point, without spin. A cell counts as relaxed if no force is over 0.15 eV/Å. A learned potential proposes how the ions follow a strain or a field, and directions in which it slides are pinned. That can leave one cell's modulus a fifth too high. The moduli are Voigt's averages, an upper bound. Neighbours are counted within 1.32 times the cation's usual distance to its three nearest anions, and their means are over the cations. The mean bond length averages each kind of bond's median. The formation energy is from the elements' crystals and molecules, whose runs had their own cutoff and k-meshes, with no correction. The electrons' responses are plain r²SCAN's. ε∞ is from our DFT code, by perturbation theory on a 3×3×3 mesh, with the cells as VASP had relaxed them. The ions' part of κ is VASP's, with Born charges from a finite field at one k-point. The spectrum is VASP's, of independent electrons on a 3×3×3 mesh, with the empty bands raised by HSE06's shift. Tauc's line is fitted where α is 30,000 to 200,000 per cm, and no gap is given where it ends well below the cells' lowest transitions. The index is at 633 nm, from our DFT code's ε∞, with that spectrum's dispersion.", "check_against_measurements": {"summary": "Against measurements on dense films and bulk glasses of oxides and oxynitrides, this method's mean error, and its root-mean-square error in a change, were: density 1% low and 5% (45 cases); Young's modulus 18% low and 21% (29 cases); index 1% high and 3% (34 cases); dielectric constant κ 3% low and 37% (76 cases); Tauc gap 13% low and 23% (31 cases, and 1 with no value). Over amorphous materials of all sorts, they were 1% high and 2% for 50 bond lengths, and 1% high and 13% for 53 coordination numbers. No formation energy or thermal conductivity was compared. Those cases had ε∞ from VASP's finite field at one k-point, so the index and κ with our DFT code's ε∞ haven't been compared with measurements.", "properties": {"density": {"bar": "met", "least_change_taken_as_resolved": "12%"}, "Young's modulus": {"bar": "missed, with an error in a change of 21% (23% among films), against a bar of 11% and 64% for predicting no change", "least_change_taken_as_resolved": "26%"}, "refractive index": {"bar": "missed, with an error in a change of 4.1% among films, against a bar of 3.5% and 19% for predicting no change", "least_change_taken_as_resolved": "7%"}, "dielectric constant κ": {"bar": "missed, with an error in a change of 37% (45% among films), against a bar of 15% and 90% for predicting no change", "least_change_taken_as_resolved": "57%"}, "mean bond length": {"bar": "missed, with an error in a change of 2.7% among films, against a bar of 2% and 22% for predicting no change", "least_change_taken_as_resolved": "4%"}, "mean coordination number": {"bar": "missed, with an error in a change of 13% (15% among films), against a bar of 10% and 69% for predicting no change", "least_change_taken_as_resolved": "17%"}}}, "atoms_in_the_cell": {"In": 18, "O": 58, "Sn": 4, "Zn": 23}, "density_g_per_cm3": 6.366, "youngs_modulus_gpa": 105.595, "mean_coordination": 4.844, "mean_bond_length_angstrom": 2.069, "formation_energy_ev_per_atom": -1.672, "static_dielectric_constant": 15.98, "refractive_index": 2.204, "bulk_modulus_gpa": 107.656, "shear_modulus_gpa": 39.504, "electronic_dielectric_constant": 4.549, "hse06_gap_between_levels_at_gamma_ev": 1.776, "failures": [], "structure_from_the_learned_potential": {"cubic_cell_side_angstrom": 10.931, "positions_angstrom": {"In": [[6.658, 8.735, 1.678], [1.483, 5.692, 1.956], [1.186, 10.613, 1.38], [3.764, 3.203, 7.98], [6.111, 3.266, 10.144], [10.04, 5.048, 4.209], [6.433, 1.704, 2.111], [2.89, 5.381, 10.268], [1.877, 8.573, 9.925], [9.444, 2.892, 9.134], [0.945, 5.488, 7.279], [10.277, 2.711, 1.363], [6.06, 6.198, 8.562], [10.532, 5.805, 9.975], [2.827, 10.533, 7.398], [8.634, 8.172, 4.809], [8.707, 8.464, 9.818], [0.881, 2.41, 6.625]], "O": [[0.792, 4.298, 5.522], [9.874, 9.521, 5.885], [3.886, 4.124, 5.927], [8.487, 8.334, 2.791], [6.801, 8.817, 5.405], [10.585, 10.218, 2.814], [4.973, 10.93, 8.594], [2.871, 1.642, 6.779], [4.194, 2.367, 9.886], [5.821, 5.694, 4.01], [4.53, 4.867, 9.152], [0.323, 4.008, 2.833], [8.833, 10.347, 8.819], [9.941, 1.333, 10.598], [8.544, 3.654, 5.137], [9.224, 6.84, 0.315], [1.069, 4.773, 0.171], [0.338, 7.004, 3.119], [1.342, 7.256, 6.287], [2.409, 9.514, 2.68], [4.678, 0.242, 5.062], [4.363, 1.244, 1.614], [10.38, 1.508, 7.801], [6.553, 3.726, 1.253], [0.203, 9.024, 0.243], [2.94, 6.02, 3.466], [6.852, 10.658, 2.848], [2.932, 2.731, 3.831], [7.506, 2.393, 8.571], [5.084, 9.497, 0.255], [10.056, 4.683, 8.183], [9.506, 6.494, 5.575], [2.829, 7.189, 0.566], [5.987, 2.666, 3.949], [0.952, 9.814, 8.356], [5.526, 2.471, 6.868], [3.439, 8.743, 8.436], [8.743, 1.734, 2.532], [1.278, 1.771, 1.682], [3.488, 8.337, 5.075], [6.778, 8.004, 9.17], [8.191, 9.697, 0.537], [6.283, 6.572, 1.102], [7.272, 5.015, 9.819], [7.702, 0.86, 5.964], [7.053, 5.166, 6.981], [1.48, 6.572, 9.096], [1.813, 10.366, 5.586], [2.588, 10.574, 10.65], [4.916, 6.841, 6.899], [9.771, 7.347, 8.391], [1.765, 3.777, 8.152], [6.493, 1.219, 10.898], [10.823, 1.542, 4.904], [9.4, 4.046, 0.028], [3.628, 4.61, 1.314], [4.958, 8.019, 2.772], [8.53, 5.081, 2.712]], "Sn": [[4.749, 6.01, 2.343], [4.427, 2.213, 5.151], [4.477, 0.493, 10.664], [7.862, 5.303, 0.837]], "Zn": [[7.405, 3.248, 6.703], [8.118, 0.403, 10.382], [5.298, 7.852, 4.84], [0.032, 8.478, 7.16], [10.735, 0.084, 9.29], [3.667, 8.782, 1.45], [9.121, 0.035, 6.988], [0.184, 10.475, 4.649], [10.197, 8.144, 1.831], [6.403, 0.906, 7.654], [7.149, 4.237, 3.774], [5.404, 5.315, 5.859], [2.53, 4.558, 4.633], [8.775, 10.592, 2.333], [6.54, 10.635, 4.789], [1.055, 2.26, 3.589], [5.248, 9.059, 9.145], [3.187, 7.597, 6.86], [8.878, 1.857, 4.521], [3.264, 10.144, 4.277], [1.862, 7.702, 4.208], [3.194, 2.716, 1.793], [8.789, 5.953, 7.277]]}}, "structure_relaxed_by_dft": {"cubic_cell_side_angstrom": 10.906, "positions_angstrom": {"In": [[6.634, 8.722, 1.667], [1.475, 5.687, 1.946], [1.159, 10.58, 1.372], [3.75, 3.189, 7.974], [6.088, 3.262, 10.12], [10.027, 5.057, 4.192], [6.416, 1.707, 2.111], [2.87, 5.345, 10.23], [1.869, 8.545, 9.889], [9.424, 2.884, 9.113], [0.931, 5.477, 7.254], [10.266, 2.714, 1.353], [6.058, 6.184, 8.546], [10.501, 5.795, 9.951], [2.855, 10.493, 7.352], [8.615, 8.163, 4.801], [8.712, 8.464, 9.804], [0.881, 2.402, 6.607]], "O": [[0.784, 4.287, 5.506], [9.851, 9.508, 5.865], [3.859, 4.12, 5.928], [8.435, 8.292, 2.785], [6.79, 8.803, 5.424], [10.548, 10.172, 2.803], [4.946, 10.902, 8.572], [2.858, 1.635, 6.773], [4.157, 2.359, 9.887], [5.806, 5.692, 4.004], [4.531, 4.847, 9.139], [0.332, 4.0, 2.82], [8.813, 10.335, 8.796], [9.937, 1.331, 10.578], [8.549, 3.652, 5.126], [9.201, 6.83, 0.322], [1.052, 4.75, 0.168], [0.315, 6.979, 3.118], [1.343, 7.236, 6.259], [2.379, 9.482, 2.678], [4.663, 0.236, 5.085], [4.349, 1.222, 1.627], [10.355, 1.509, 7.779], [6.518, 3.726, 1.26], [0.177, 9.001, 0.216], [2.931, 6.019, 3.449], [6.824, 10.641, 2.846], [2.931, 2.726, 3.82], [7.484, 2.381, 8.565], [5.073, 9.47, 0.249], [10.03, 4.67, 8.164], [9.497, 6.493, 5.569], [2.806, 7.167, 0.553], [5.967, 2.663, 3.949], [0.97, 9.798, 8.326], [5.513, 2.472, 6.865], [3.439, 8.71, 8.414], [8.721, 1.742, 2.509], [1.279, 1.756, 1.67], [3.5, 8.332, 5.074], [6.789, 7.988, 9.148], [8.17, 9.692, 0.538], [6.264, 6.563, 1.083], [7.262, 5.002, 9.796], [7.688, 0.88, 5.952], [7.045, 5.139, 6.971], [1.479, 6.556, 9.067], [1.82, 10.349, 5.559], [2.573, 10.532, 10.642], [4.923, 6.817, 6.886], [9.759, 7.333, 8.374], [1.759, 3.779, 8.154], [6.468, 1.222, 10.876], [10.798, 1.537, 4.889], [9.37, 4.037, 0.028], [3.613, 4.595, 1.301], [4.942, 8.003, 2.76], [8.516, 5.071, 2.706]], "Sn": [[4.739, 5.995, 2.327], [4.408, 2.209, 5.15], [4.459, 0.484, 10.646], [7.843, 5.294, 0.838]], "Zn": [[7.404, 3.222, 6.68], [8.097, 0.42, 10.351], [5.304, 7.811, 4.83], [0.039, 8.465, 7.133], [10.728, 0.086, 9.266], [3.646, 8.764, 1.443], [9.109, 0.045, 6.969], [0.19, 10.45, 4.631], [10.154, 8.121, 1.831], [6.388, 0.9, 7.65], [7.138, 4.229, 3.778], [5.402, 5.274, 5.855], [2.523, 4.562, 4.62], [8.747, 10.575, 2.325], [6.526, 10.613, 4.789], [1.063, 2.249, 3.58], [5.245, 9.024, 9.12], [3.19, 7.558, 6.841], [8.861, 1.852, 4.496], [3.278, 10.118, 4.247], [1.862, 7.697, 4.205], [3.18, 2.707, 1.77], [8.764, 5.95, 7.261]]}}, "run_times": ["r²SCAN response to a field in our DFT code, 4 runs (101 to 103 atoms): 29 to 38 s each on one H100."]}